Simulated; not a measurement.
{"formula": "NaLiCeS3", "space_group": "P2_1/m", "property": "relaxed structure and formation energy", "method": {"name": "r²SCAN", "program": "dft", "known_error": "On compounds other than oxides and halides in our tests, it missed measured formation enthalpies by 0.06 eV per atom and volumes by 1.6% on average. Its competing phases and elements may have used any of our builds. Put on one zero, their energies agreed within 0.13 meV per atom in nine of ten, but about one magnetic run in fifty ended in another state."}, "notes": ["The hull is built from a list of measured and predicted phases of these elements, in the same method. Most of those were relaxed by a learned potential and then loosely by DFT, which in a few left the potential's cell as it was.", "A label such as S1 counts that element's sites, in the structure's order.", "The formation energy is relative to bcc Na, bcc Li, fcc Ce and orthorhombic S₈.", "Our list of phases has no other structure of this formula, so none was compared.", "r²SCAN leaves the 4f electron of trivalent Ce at the Fermi level, which can make an insulator a metal. A partly filled 4f shell has several states in r²SCAN, and a calculation can end in one that is up to 0.1 eV per atom above the lowest.", "The gap in r²SCAN is typically 20 to 30% too narrow, by our tests."], "caution": "Some of these results are doubtful; see the notes after them.", "values": {"formation_energy_eV_per_atom": -1.755, "energy_above_hull_meV_per_atom": 37, "cohesive_energy_eV_per_atom": 4.34, "band_gap_eV": 1.2, "gap_is_direct": false, "least_direct_gap_eV": 1.21, "density_g_per_cm3": 3.35, "volume_Å3_per_atom": 22.01, "magnetic_order": "none", "dimensions_of_bonding": 3, "is_polar": false, "nearest_neighbours_Å": {"Li–S": 2.58, "Ce–S": 2.59, "Na–S": 2.82}, "neighbours": {"Na": "6 S at 2.82 to 3.01 Å [NaS₆ octahedron, angles 85 to 95°]", "Li": "6 S (3 at 2.58, 1 at 2.74 and 2 at 3.16 Å) [LiS₆ octahedron, uneven bonds, angles 80 to 104°]", "Ce": "6 S at 2.59 to 2.84 Å [CeS₆ octahedron, angles 82 to 99°]", "S1": "3 Li at 2.58 Å, 1 Ce at 2.59 Å and 2 Na at 2.83 Å", "S2": "2 Ce at 2.68 Å, 3 Li (1 at 2.74 and 2 at 3.16 Å) and 1 Na at 2.82 Å", "S3": "3 Ce (2 at 2.82 and 1 at 2.84 Å) and 3 Na (1 at 2.92 and 2 at 3.01 Å)"}, "shortest_distances_of_other_pairs_Å": {"Li–Li": 3.51, "Na–Li": 3.55, "Li–Ce": 3.65, "Na–Ce": 3.96}, "lowest_mixture_of_other_formulas": [{"formula": "Na2CeS3", "space_group": "C2/m", "share_of_atoms": 0.5, "formation_energy_eV_per_atom": -1.796, "structure_is_by_analogy": true}, {"formula": "Li2S", "space_group": "Fm-3m", "share_of_atoms": 0.25, "formation_energy_eV_per_atom": -1.511, "structure_is_from": "the Materials Project"}, {"formula": "Ce3S5", "space_group": "Pnma", "share_of_atoms": 0.167, "formation_energy_eV_per_atom": -2.314, "structure_is_by_analogy": true}, {"formula": "CeS3", "space_group": "P2_1/m", "share_of_atoms": 0.083, "formation_energy_eV_per_atom": -1.567, "structure_is_by_analogy": true}], "energy_above_that_mixture_meV_per_atom": 37}, "structure": {"cell": {"a": 6.876, "b": 4.073, "c": 9.435, "beta": 91.73}, "sites": [["Na", "2e", 0.0872, 0.25, 0.1776], ["Li", "2e", 0.7928, 0.25, 0.4806], ["Ce", "2e", 0.4052, 0.25, 0.8109], ["S", "2e", 0.0842, 0.25, 0.6594], ["S", "2e", 0.4431, 0.25, 0.3345], ["S", "2e", 0.7246, 0.25, 0.0088]], "relaxed_in": "r²SCAN", "before_relaxation": {"source": "a calculated one from the Alexandria database", "space_group": "P2_1/m", "cell": {"a": 7.017, "b": 4.116, "c": 9.8, "beta": 97.01}, "sites": [["Na", "2e", 0.1139, 0.25, 0.18], ["Li", "2e", 0.8317, 0.25, 0.4481], ["Ce", "2e", 0.384, 0.25, 0.8193], ["S", "2e", 0.0492, 0.25, 0.6667], ["S", "2e", 0.4954, 0.25, 0.3217], ["S", "2e", 0.724, 0.25, 0.0078]]}}, "notes_on_the_results": {"notes": ["DFT reaches this structure both by itself and after a learned potential has taken the relaxation's first steps. No distortion of lower symmetry was looked for, except any that an order of spins or orbitals brings, so the crystal may be unstable against one.", "The crystal's relaxation moved far from the starting structure.", "Through its 6 S, Na shares edges with 4 Na, 3 Li and 5 Ce, and corners with 3 Li and 3 Ce. Through its 6 S, Li shares edges with 3 Na, 6 Li and 3 Ce, and corners with 3 Na and 3 Ce. Through its 6 S, Ce shares edges with 5 Na, 3 Li and 4 Ce, and corners with 3 Na and 3 Li.", "No moments survive from a start with parallel spins.", "The band gap is indirect, from Γ to the zone-boundary point k = (0.5, 0, −0.5). The least direct gap lies at Γ. Here k is in the reciprocal axes of the conventional cell.", "Its Ce comes out tetravalent, with no moment, which is doubtful in a compound without N, O, F or Cl: in our tests Ce was trivalent in all 30 such compounds that had a gap and a measured structure, though most of their formulas ask for that. So the real crystal, if it exists, may have moments on Ce, and then a narrower gap or none, whatever the method's usual error."]}, "run_times": {"relaxation_and_ground_state": ["The learned potential PET-MAD, first guess at the structure, which DFT may not use (12 atoms): 16 s on 4 vCPUs (AMD EPYC).", "r²SCAN single point, 3 runs (12 atoms): from 14 s (36 k-points, spin-polarised) to 17 s (144 k-points) on 4 vCPUs (Intel Xeon), summing to 46 s.", "r²SCAN relaxation, 3 runs (12 atoms): from 12 s (24 k-points, 2 steps) to 23 s (36 k-points, 7 steps) on 4 vCPUs (Intel Xeon), summing to 56 s.", "r²SCAN single point with band energies (12 atoms, 36 k-points, bands at 85 k-points): 16 s on 16 vCPUs (Intel Xeon).", "r²SCAN single point with band energies (12 atoms, 36 k-points, bands at 17 k-points): 13 s on 4 vCPUs (Intel Xeon).", "Together these used 13 vCPU-minutes."]}}